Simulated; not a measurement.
{"subject": "MgZnO₂ with Ce on 6.25% of the Mg sites (1.3×10²¹ cm⁻³)", "series": ["Dopants on 6.25% of the Mg sites of MgZnO₂ (1.3×10²¹ cm⁻³)", "Ce on Mg in MgZnO₂"], "host": {"name": "MgZnO₂", "space_group": "Pmc2_1", "conventional_vectors_ang": {"a": [-3.265, 0.0, 0.0], "b": [0.0, 5.614, 0.0], "c": [0.0, 0.0, -5.153]}, "about": "Its lattice was relaxed beforehand in our DFT code, with r²SCAN. It's an ordered model of an alloy whose real crystals are usually disordered.", "conduction_edge_at": "Γ", "valence_edge_at": "Γ"}, "cell": {"about": "One neutral dopant in a periodic cell with the undoped lattice, so the dopants form an ordered array, all of them substitutional, with no pairs, clusters or compensating defects. It doesn't show whether so much can be dissolved, or how much of it would be active in a real sample. In particular, one neutral dopant can't form a negative DX centre by taking another's electron.", "formula": "Mg15Zn16O32Ce", "nearest_dopants_apart_ang": 10.0, "vectors_ang": [[6.529, 5.614, 5.153], [-6.529, -5.614, 5.153], [6.529, -5.614, -5.153]]}, "structure": {"method": "r²SCAN in VASP 6.6.1 (our patched build), on a k-mesh of 3×3×3, through Γ, with our own optimiser. PBEsol first relaxed 6 starts with no symmetry in a cell of 64 atoms: the dopant on its site, with its neighbours moved out or in, with a bond broken in either of two ways, and shaken. r²SCAN then relaxed the lowest few there, each with the symmetry that it nearly had, and the best once more with no symmetry and a bond stretched. That search was repeated in a cell of 32 atoms, where free electrons cost more, and its best form, if new, was tried too. A form with less symmetry is taken only if it's lower by about 0.03 eV. In r²SCAN, a dopant whose valence differs from the replaced atom's began with a moment, and unless one is given lost it, or was lower without it. A hybrid's own relaxation, which wasn't run, might trap a carrier that this leaves free.", "known_error": "The search can miss a lower form for a dopant with two or more spare electrons. ", "site": "Mg site, beside 4 O", "point_group": "m", "keeps_the_site's_symmetry": true, "dopant's_move_ang": 0.07, "bonds_ang": ["O 2.227", "O 2.227", "O 2.231", "O 2.272"], "moment_bohr_magnetons": 1.02, "the_replaced_atom's_bonds_ang": ["O 1.957", "O 1.957", "O 1.967", "O 1.973"], "atoms_near_the_dopant_ang": ["Ce 0.000 0.000 0.000", "O 1.874 1.032 0.617", "O -1.874 1.032 0.617", "O 0.000 -2.129 0.667", "O 0.000 -0.078 -2.271", "O 0.000 -0.048 2.983", "Zn 1.715 0.944 2.611", "Zn -1.715 0.944 2.611", "Mg 0.000 -2.015 2.641", "Zn -1.673 0.922 -2.736", "Zn 1.673 0.922 -2.736", "Zn 1.698 2.878 -0.074", "Zn -1.698 2.878 -0.074", "Zn 1.669 -2.919 -0.072", "Zn -1.669 -2.919 -0.072", "Mg 3.371 -0.006 -0.064", "Mg -3.371 -0.006 -0.064", "Mg 0.000 -1.983 -2.784", "O 0.000 3.689 0.540", "O 3.238 -1.869 0.535", "O -3.238 -1.869 0.534", "O -1.630 2.769 -2.056", "O 1.630 2.770 -2.056", "O -3.237 -0.046 -2.020", "O 3.237 -0.046 -2.020", "O -1.606 -2.829 -2.055", "O 1.606 -2.829 -2.055"]}, "lattice_strain": {"method": "r²SCAN in VASP 6.6.1 (our patched build): the doped cell's stress, less the undoped cell's and corrected for the plane waves' cutoff and the forces left on its atoms, over the host's stiffness. This is the strain that would free the cell, to first order, averaged over the dopant's orientations. It includes the free carriers' own effect. The bands below are at the undoped lattice, and the gap's further change is the undoped host's under this strain, in r²SCAN.", "known_error": "Against measured lattices, for 17 dopants in Si, Ge, diamond, GaAs, GaSb and two oxides, the median error in the strain over the dopants' density was 0.25 Å³, or 9%, with every sign right, which passed our check. In those oxides, Nb's in SrTiO₃ was 1% too large, and Sn's in In₂O₃ 37% too small. It has no layered host.", "mean_linear_strain_percent": 0.785, "by_axis_percent": {"along a": 1.075, "along b": 0.683, "along c": 0.598}, "linear_strain_over_the_dopants'_density_ang3": 5.93, "gap's_further_change_eV": -0.066}, "bands": {"method": "Each method is a self-consistent run in VASP 6.6.1 (our patched build) on the structure above, with a Gaussian smearing of 0.08 eV and no spin–orbit coupling. Our own script unfolds its orbitals by projecting them on the host's Bloch states. A doped cell's band edge is where most of the weight of the host's edge state has gone, so the dopant's own states may lie in the gap beyond it. Where the dopant splits degenerate states, an edge or valley is the mean of those that fold onto one k-point of the cell. Changes are from the same cell with no dopant, and an edge's own shift is against the mean potential at the cores of the host's atoms beyond the dopant's neighbours. A share on an atom is that of the weight within all the atoms' spheres. Carriers count as free where over half of their orbital (or 35%, if that gives a whole number of them) lies on the host's few states nearest the edge, or nearly all on its nearest dozen, and the edge itself holds some. Two filled orbitals that share one such state evenly count as one. The plane waves reach 430 eV, with the PAW files Ce_GW, Mg_GW, O_GW and Zn_GW. The undoped host's Fermi surface for that many carriers comes from fine k-meshes of its primitive cell, in the same method, at 0 K, and gives the rigid bands' values. The unfolded band's shift and slope at one pair of k-points then give the values with the dopant, and those with the same carriers in a uniform background in its place. Those points lie away from the array's Bragg planes, on HSE06's surface for the nearest of 0.5, 1, 2 or 3 carriers in the cell. An ordered array also slows an orbital just by mixing in the host's states that it folds nearby, as a random alloy wouldn't. So the slope is divided by that which the same mixture of up to 14 of the nearest would have in the rigid bands. The Fermi level and the edges keep the array's repulsion between those states, except among nearly level ones, whose mean is taken. The optical mass is ne²/ε₀ωp², with ωp unscreened, so a measured plasma edge lies lower by about √ε∞. It has no enhancement by phonons. None of these functionals has the carriers' dynamical screening, which narrows a real doped crystal's gap, and only the hybrid has part of their exchange. The absorption edge is the lowest vertical transition that the carriers don't block, whether or not it's allowed, with no excitons or band tails. The band that holds no carriers is taken to shift as its edge does. The array folds host states near the conduction edge onto each other, and the dopant's self-consistent potential mixes them. The scattering potential is the root-mean-square matrix element between those that first become nearly level, about 1.26 eV from the edge and 0.74 Å⁻¹ apart, times the cell's volume. Where a second band is nearly level at the same wavevector, the mean includes the element with it too, which may be zero by symmetry. In the Born approximation the rate of scattering between them goes as its square. It isn't a mobility, and says nothing of scattering between other states. It's left out where the dopant mixes them strongly with further levels. Levels are from the doped cell's valence edge, and their ranges are over the k-points that were run. The dopant's own are the states with over a quarter of their weight on it, within the energies that were looked at.", "known_error": "The masses missed our check against measured plasma energies: for 10 pairs of host and dopant, HSE06's median error was 32%, and the meta-GGAs' 19 to 34%. In HSE06, Mo in In₂O₃ got no mass, and counts as a miss. P in Ge was within 1%, Sn in In₂O₃ about 10% too light, C in GaAs 45% too heavy, and Nb in SrTiO₃ 65% too light. Two labs' masses for Al in ZnO themselves differ by a factor of 1.8. The rise of the absorption edge, or of the Fermi level over the valence edge, missed our check: for 10 donors in oxides and GaN, HSE06's was always above the measured one, by a median of 0.24 eV, or 82%, and the meta-GGAs' by 0.23 to 0.29 eV. It had the right order in 39 of the 41 pairs of one lab's samples that differ by over 0.05 eV. The gap's narrowing by carriers missed our check: for Si in β-Ga₂O₃ and Zn in GaAs, HSE06 gave only about 12% of that inferred from measurements, and the meta-GGAs about 5%. Which of a dopant's carriers are bound, and its own levels, weren't checked against measurements, and one dopant in a cell can't be a mixture of charge states. Mo on 6.25% of In₂O₃'s In sites has no free electrons here in HSE06, though measured Mo-doped films have 2 to 5×10²⁰ cm⁻³. In our tests on F in ZnO and Al in Si, a cutoff of 620 eV with finer grids moved the meta-GGAs' change of gap, Fermi level and mass by at most 1%. For Al in 54 atoms of Si, a finer k-mesh moved HSE06's by 3%, 1% and under 1%. The array's shape matters. For 147 dopants in two shapes of cell, scaled to one concentration, r²SCAN's change of gap differed by a median of 0.012 eV (28% of it), and for one in ten by over 0.04 eV, or more than its own size. Between two shapes of cell, for 120 donors and acceptors in r²SCAN, the dopant's effect on the Fermi level differed by a median of 0.006 eV (2% of its depth), and for one in ten by over 0.04 eV (9%). Its effect on the mass differed by under 4% of the mass for nine in ten. ", "HSE06, a screened hybrid": {"k_mesh": "2×2×2, shifted off Γ", "spin": "It was started with a moment, and the array's moments are all parallel. An edge's level is the two spins' mean.", "outcome": "Each dopant gives 1 free electron to the host's conduction band, or 1.3×10²¹ cm⁻³.", "moment_bohr_magnetons": {"cell": 1.04, "in_the_dopant's_sphere": 0.93, "in_its_neighbours'": -0.03}, "undoped_gap_eV": 3.844, "gap_change_eV": -0.107, "conduction_edge": {"shift_eV": -0.169, "weight_kept_percent": 95, "on_the_dopant_percent": 2.5, "minority_spin_over_majority_eV": 0.021}, "valence_edge": {"shift_eV": -0.062, "weight_kept_percent": 93, "on_the_dopant_percent": 0.2, "minority_spin_over_majority_eV": -0.001}, "free_electrons": {"with_the_dopant": {"fermi_level_above_the_conduction_edge_eV": 1.127, "fermi_level_above_the_valence_edge_eV": 4.863, "absorption_edge's_rise_eV": 1.032, "optical_mass_in_electron_masses": 0.481, "unscreened_plasma_energy_eV": 1.95}, "undoped_in_a_uniform_background": {"gap_change_eV": -0.164, "fermi_level_above_the_conduction_edge_eV": 1.144, "absorption_edge's_rise_eV": 0.993, "optical_mass_in_electron_masses": 0.473, "unscreened_plasma_energy_eV": 1.96}, "undoped_with_rigid_bands": {"fermi_level_above_the_conduction_edge_eV": 1.103, "absorption_edge's_rise_eV": 1.116, "optical_mass_in_electron_masses": 0.488, "optical_mass_by_axis": {"along a": 0.479, "along b": 0.496, "along c": 0.488}, "unscreened_plasma_energy_eV": 1.93, "states_at_the_fermi_level_per_eV_cm3": 2.2e+21}}, "band_at_the_fermi_surface": {"slope_over_the_undoped_band's": 1.01, "with_only_the_seven_nearest_put_down_to_the_array": 1.01, "with_the_array's_own_slowing": 1.01, "weight_kept_percent": 94, "on_the_dopant_percent": 3.7, "mostly_in_its_shell": "f", "on_the_replaced_atom_when_undoped_percent": 0.6}, "scattering_potential_for_electrons_eV_ang3": 38.0, "impurity_bands_in_the_gap": [{"spin": "majority", "mean_eV": 2.44, "range_eV": [2.43, 2.44], "filled_percent": 100, "on_the_dopant_percent": 98, "on_its_neighbours_percent": 0, "can_hold_electrons": 1}], "dopant's_own_levels": [{"shell": "f", "lies": "in the gap", "spin": "majority", "mean_eV": 2.44, "range_eV": [2.43, 2.44], "filled_percent": 100, "on_the_dopant_percent": 99}, {"shell": "f", "lies": "in the conduction band", "spin": "majority", "mean_eV": 6.26, "range_eV": [6.04, 6.49], "filled_percent": 0, "on_the_dopant_percent": 38}], "energies_looked_at_eV": [-1.2, 7.2]}, "r²SCAN, a meta-GGA": {"k_mesh": "3×3×3, through Γ", "spin": "It was started with a moment, and the array's moments are all parallel. An edge's level is the two spins' mean.", "outcome": "Each dopant gives 1 free electron to the host's conduction band, or 1.3×10²¹ cm⁻³.", "moment_bohr_magnetons": {"cell": 1.01, "in_the_dopant's_sphere": 0.89, "in_its_neighbours'": -0.03}, "undoped_gap_eV": 2.658, "gap_change_eV": 0.023, "conduction_edge": {"shift_eV": -0.028, "weight_kept_percent": 93, "on_the_dopant_percent": 3.4, "minority_spin_over_majority_eV": 0.016}, "valence_edge": {"shift_eV": -0.051, "weight_kept_percent": 93, "on_the_dopant_percent": 0.2, "minority_spin_over_majority_eV": 0.001}, "free_electrons": {"with_the_dopant": {"fermi_level_above_the_conduction_edge_eV": 1.058, "fermi_level_above_the_valence_edge_eV": 3.739, "absorption_edge's_rise_eV": 1.09, "optical_mass_in_electron_masses": 0.54, "unscreened_plasma_energy_eV": 1.84}, "undoped_in_a_uniform_background": {"gap_change_eV": -0.03, "fermi_level_above_the_conduction_edge_eV": 1.101, "absorption_edge's_rise_eV": 1.082, "optical_mass_in_electron_masses": 0.504, "unscreened_plasma_energy_eV": 1.9}, "undoped_with_rigid_bands": {"fermi_level_above_the_conduction_edge_eV": 1.096, "absorption_edge's_rise_eV": 1.106, "optical_mass_in_electron_masses": 0.505, "optical_mass_by_axis": {"along a": 0.496, "along b": 0.516, "along c": 0.505}, "unscreened_plasma_energy_eV": 1.9, "states_at_the_fermi_level_per_eV_cm3": 2.3e+21}, "rigid_bands'_change_with_spin_orbit_coupling": {"fermi_level's_depth_eV": 0.0, "optical_mass_percent": 0}}, "band_at_the_fermi_surface": {"slope_over_the_undoped_band's": 0.94, "with_only_the_seven_nearest_put_down_to_the_array": 0.93, "with_the_array's_own_slowing": 0.92, "weight_kept_percent": 86, "on_the_dopant_percent": 12.0, "mostly_in_its_shell": "f", "on_the_replaced_atom_when_undoped_percent": 0.6}, "scattering_potential_for_electrons_eV_ang3": 50.0, "dopant's_own_levels": [{"shell": "f", "lies": "in the conduction band", "spin": "majority", "mean_eV": 3.35, "range_eV": [3.33, 3.36], "filled_percent": 100, "on_the_dopant_percent": 92}, {"shell": "f", "lies": "in the conduction band", "spin": "majority", "mean_eV": 4.86, "range_eV": [4.3, 5.68], "filled_percent": 0, "on_the_dopant_percent": 85}, {"shell": "f", "lies": "in the conduction band", "spin": "minority", "mean_eV": 5.42, "range_eV": [4.62, 6.96], "filled_percent": 0, "on_the_dopant_percent": 78}], "energies_looked_at_eV": [-1.2, 6.2]}, "TASK, a meta-GGA made for band gaps": {"k_mesh": "3×3×3, through Γ", "spin": "It was started with a moment, and the array's moments are all parallel. An edge's level is the two spins' mean.", "outcome": "Each dopant gives 1 free electron to the host's conduction band, or 1.3×10²¹ cm⁻³.", "moment_bohr_magnetons": {"cell": 1.03, "in_the_dopant's_sphere": 0.97, "in_its_neighbours'": -0.05}, "undoped_gap_eV": 3.779, "gap_change_eV": -0.059, "conduction_edge": {"shift_eV": -0.105, "weight_kept_percent": 91, "on_the_dopant_percent": 5.0, "minority_spin_over_majority_eV": 0.037}, "valence_edge": {"shift_eV": -0.047, "weight_kept_percent": 93, "on_the_dopant_percent": 0.1, "minority_spin_over_majority_eV": 0.0}, "free_electrons": {"with_the_dopant": {"fermi_level_above_the_conduction_edge_eV": 0.96, "fermi_level_above_the_valence_edge_eV": 4.681, "absorption_edge's_rise_eV": 0.909, "optical_mass_in_electron_masses": 0.601, "unscreened_plasma_energy_eV": 1.74}, "undoped_in_a_uniform_background": {"gap_change_eV": -0.095, "fermi_level_above_the_conduction_edge_eV": 1.032, "absorption_edge's_rise_eV": 0.945, "optical_mass_in_electron_masses": 0.511, "unscreened_plasma_energy_eV": 1.89}, "undoped_with_rigid_bands": {"fermi_level_above_the_conduction_edge_eV": 1.021, "absorption_edge's_rise_eV": 1.029, "optical_mass_in_electron_masses": 0.515, "optical_mass_by_axis": {"along a": 0.502, "along b": 0.531, "along c": 0.513}, "unscreened_plasma_energy_eV": 1.88, "states_at_the_fermi_level_per_eV_cm3": 2.3e+21}}, "band_at_the_fermi_surface": {"slope_over_the_undoped_band's": 0.87, "with_only_the_seven_nearest_put_down_to_the_array": 0.86, "with_the_array's_own_slowing": 0.83, "weight_kept_percent": 74, "on_the_dopant_percent": 24.0, "mostly_in_its_shell": "f", "on_the_replaced_atom_when_undoped_percent": 0.5}, "dopant's_own_levels": [{"shell": "f", "lies": "in the conduction band", "spin": "majority", "mean_eV": 4.14, "range_eV": [4.14, 4.14], "filled_percent": 100, "on_the_dopant_percent": 99}, {"shell": "f", "lies": "in the conduction band", "spin": "majority", "mean_eV": 4.75, "range_eV": [4.58, 4.78], "filled_percent": 4, "on_the_dopant_percent": 69}, {"shell": "f", "lies": "in the conduction band", "spin": "majority", "mean_eV": 5.14, "range_eV": [4.97, 5.3], "filled_percent": 0, "on_the_dopant_percent": 91}, {"shell": "f", "lies": "in the conduction band", "spin": "majority", "mean_eV": 5.59, "range_eV": [5.56, 5.72], "filled_percent": 0, "on_the_dopant_percent": 93}, {"shell": "f", "lies": "in the conduction band", "spin": "minority", "mean_eV": 6.11, "range_eV": [5.57, 6.82], "filled_percent": 0, "on_the_dopant_percent": 85}, {"shell": "d", "lies": "in the conduction band", "spin": "majority", "mean_eV": 7.02, "range_eV": [6.93, 7.21], "filled_percent": 0, "on_the_dopant_percent": 55}], "energies_looked_at_eV": [-1.2, 7.2], "notes": ["The mass with the dopant is rough, and may change much with the cell, since the band keeps only 56% of its weight at the sampled k-points."]}, "LAK, a meta-GGA made for gaps and bonding": {"k_mesh": "3×3×3, through Γ", "spin": "It was started with a moment, and the array's moments are all parallel. An edge's level is the two spins' mean.", "outcome": "Each dopant gives 1 free electron to the host's conduction band, or 1.3×10²¹ cm⁻³.", "moment_bohr_magnetons": {"cell": 1.02, "in_the_dopant's_sphere": 1.0, "in_its_neighbours'": -0.04}, "undoped_gap_eV": 2.852, "gap_change_eV": 0.044, "conduction_edge": {"shift_eV": -0.007, "weight_kept_percent": 93, "on_the_dopant_percent": 3.6, "minority_spin_over_majority_eV": 0.019}, "valence_edge": {"shift_eV": -0.05, "weight_kept_percent": 93, "on_the_dopant_percent": 0.2, "minority_spin_over_majority_eV": 0.0}, "free_electrons": {"with_the_dopant": {"fermi_level_above_the_conduction_edge_eV": 1.038, "fermi_level_above_the_valence_edge_eV": 3.934, "absorption_edge's_rise_eV": 1.089, "optical_mass_in_electron_masses": 0.546, "unscreened_plasma_energy_eV": 1.83}, "undoped_in_a_uniform_background": {"gap_change_eV": -0.011, "fermi_level_above_the_conduction_edge_eV": 1.086, "absorption_edge's_rise_eV": 1.083, "optical_mass_in_electron_masses": 0.504, "unscreened_plasma_energy_eV": 1.9}, "undoped_with_rigid_bands": {"fermi_level_above_the_conduction_edge_eV": 1.084, "absorption_edge's_rise_eV": 1.092, "optical_mass_in_electron_masses": 0.505, "optical_mass_by_axis": {"along a": 0.496, "along b": 0.513, "along c": 0.505}, "unscreened_plasma_energy_eV": 1.9, "states_at_the_fermi_level_per_eV_cm3": 2.3e+21}}, "band_at_the_fermi_surface": {"slope_over_the_undoped_band's": 0.93, "with_only_the_seven_nearest_put_down_to_the_array": 0.92, "with_the_array's_own_slowing": 0.91, "weight_kept_percent": 85, "on_the_dopant_percent": 13.0, "mostly_in_its_shell": "f", "on_the_replaced_atom_when_undoped_percent": 0.6}, "scattering_potential_for_electrons_eV_ang3": 54.0, "dopant's_own_levels": [{"shell": "f", "lies": "in the conduction band", "spin": "majority", "mean_eV": 3.25, "range_eV": [3.25, 3.25], "filled_percent": 100, "on_the_dopant_percent": 99}, {"shell": "f", "lies": "in the conduction band", "spin": "majority", "mean_eV": 4.8, "range_eV": [4.45, 5.28], "filled_percent": 0, "on_the_dopant_percent": 83}, {"shell": "f", "lies": "in the conduction band", "spin": "majority", "mean_eV": 5.68, "range_eV": [5.6, 5.89], "filled_percent": 0, "on_the_dopant_percent": 81}, {"shell": "f", "lies": "in the conduction band", "spin": "minority", "mean_eV": 5.75, "range_eV": [4.83, 7.36], "filled_percent": 0, "on_the_dopant_percent": 76}, {"shell": "d", "lies": "in the conduction band", "spin": "majority", "mean_eV": 6.3, "range_eV": [6.2, 6.47], "filled_percent": 0, "on_the_dopant_percent": 52}], "energies_looked_at_eV": [-1.2, 6.4]}, "agreement": "The methods agree on the number of free carriers. At the undoped lattice the gap narrows in HSE06 and TASK, and widens in r²SCAN and LAK. Against the rigid bands', the optical mass changes by no more than 8% in HSE06 and r²SCAN, and rises in TASK and LAK. That difference may be due to the correction for the array, rather than to the functionals."}, "run_times": ["PBEsol relaxation of a doped cell in VASP, 12 runs (32 to 64 atoms): 196 to 1,793 s each on 8 vCPUs (AMD EPYC, Intel Xeon).", "r²SCAN relaxation of a doped cell in VASP, 8 runs (32 to 64 atoms): 1,129 to 6,189 s each on 32 vCPUs (AMD EPYC, Intel Xeon).", "r²SCAN bands of the doped cell in VASP (64 atoms): 1,615 s on 32 vCPUs (AMD EPYC).", "r²SCAN bands of the undoped cell in VASP (64 atoms): 362 s on 32 vCPUs (Intel Xeon).", "r²SCAN bands of the undoped cell with carriers in a uniform background in VASP (64 atoms): 513 s on 32 vCPUs (Intel Xeon).", "TASK bands of the doped cell in VASP (64 atoms): 1,053 s on 32 vCPUs (AMD EPYC).", "TASK bands of the undoped cell in VASP (64 atoms): 498 s on 32 vCPUs (AMD EPYC).", "TASK bands of the undoped cell with carriers in a uniform background in VASP (64 atoms): 613 s on 32 vCPUs (AMD EPYC).", "LAK bands of the doped cell in VASP (64 atoms): 1,384 s on 32 vCPUs (AMD EPYC).", "LAK bands of the undoped cell in VASP (64 atoms): 369 s on 32 vCPUs (AMD EPYC).", "LAK bands of the undoped cell with carriers in a uniform background in VASP (64 atoms): 473 s on 32 vCPUs (AMD EPYC).", "HSE06 bands of the doped cell in VASP (64 atoms): 9,063 s on 32 vCPUs (AMD EPYC).", "HSE06 bands of the undoped cell in VASP (64 atoms): 3,772 s on 32 vCPUs (Intel Xeon).", "HSE06 bands of the undoped cell with carriers in a uniform background in VASP (64 atoms): 2,348 s on 32 vCPUs (AMD EPYC).", "r²SCAN stress of the doped cell in VASP (64 atoms): 1,615 s on 32 vCPUs (AMD EPYC).", "r²SCAN stress of the undoped cell in VASP (64 atoms): 757 s on 16 vCPUs (AMD EPYC)."]}